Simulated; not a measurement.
{"formula": "BeAs2", "space_group": "C2/c", "property": "self-trapping of a carrier as a small polaron", "of": {"carrier": "electron"}, "method": {"name": "r²SCAN supercell at one k-point, searched from several distortions in PBEsol, with the carrier's self-interaction avoided by taking its energy from an orbital of the distorted, neutral cell and its forces from a run with a twentieth of it", "program": "VASP 6.6.1, with our DFT code for the permittivities", "known_error": "In 34 cases in oxides and halides, of which only three were free holes, it agreed with measurement on whether a carrier traps itself."}, "notes": ["A starting distortion around a single atom was calculated for Be, and for no other element.", "Only a few of the crystal's bonds and sites were distorted, so a trap elsewhere isn't ruled out."], "values": {"trapping_energy_eV": 0.0}, "structure": {"cell": {"a": 10.694, "b": 10.692, "c": 8.369, "beta": 108.61}, "sites": [["Be", "8f", 0.0826, 0.1862, 0.0755], ["Be", "8f", 0.17, 0.4389, 0.4242], ["As", "4e", 0, 0.0746, 0.25], ["As", "4e", 0, 0.5503, 0.25], ["As", "8f", 0.0798, 0.3125, 0.5705], ["As", "8f", 0.1691, 0.0627, 0.9273], ["As", "8f", 0.2381, 0.3122, 0.2504]], "relaxed_in": "r²SCAN", "starting_structure": "a guess, made by putting other elements into another crystal's structure, and relaxing or resizing it with learned potentials"}, "ground_state": {"method": "r²SCAN", "program": "our DFT code", "energy_above_hull_meV_per_atom": 0, "magnetic_order": "none"}, "notes_on_the_results": {"notes": ["The supercell has 48 atoms, and its images lie 9.9 Å apart. In that cell, at one mean-value k-point, away from Γ, VASP relaxed two starting distortions with PBEsol, in which none bound the electron, and then the likeliest of them with r²SCAN. In r²SCAN, at that k-point, the undistorted cell's lowest empty orbital is 92% on As and 8% on Be, counting only what lies within spheres about the atoms, which would miss much of it if it is s-like.", "No self-trapped electron was found. From the likeliest starting structure it spread too far to count as localised in both functionals, even when the forces that it exerts on the atoms were artificially increased. So the trapping energy is given as 0. A large polaron, wider than the cell, isn't ruled out.", "The remaining notes are on the crystal's structure and ground state.", "At its size, the gap in r²SCAN is typically 20 to 40% too narrow, by our tests, and can be under half the real one."]}, "run_times": {"this_property": ["Our DFT code, r²SCAN single point (24 atoms, 18 k-points): 17 s on 4 vCPUs (AMD EPYC).", "Our DFT code, r²SCAN DFPT Γ-point phonons, permittivity and Born charges with their ground state (24 atoms, 100 k-points, further k-points of its own for the field's response): 5.8 min on 16 vCPUs (AMD EPYC)."]}}